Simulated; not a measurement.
{"formula": "LaGaO3", "space_group": "Pm-3m", "property": "Raman spectrum", "method": {"name": "harmonic modes at Γ, from force constants and Born charges by perturbation theory in r²SCAN", "program": "The DFT code, with our own scripts for the modes and their symmetries", "known_error": "In our tests on 40 insulators, half of 110 measured Raman lines were met within 1.4%, and nine in ten within 7%."}, "notes": ["The remaining notes are on the crystal's structure and ground state.", "The gap in r²SCAN is typically 20 to 30% too narrow, by our tests."], "caution": "Some of these results are doubtful; see the notes after them.", "values": {"lines_allowed_by_symmetry": 0, "strongest_line_cm-1": null, "strongest_line_percent_of_area": null, "strongest_line_efficiency_1e-9_per_cm_per_sr": 0, "total_efficiency_1e-9_per_cm_per_sr": 0, "lines": [], "optical_modes_by_where_symmetry_allows_them": {"infrared": "3T1u", "neither Raman nor infrared": "T2u"}, "mean_electronic_permittivity": 4.78}, "structure": {"cell": {"a": 3.878}, "sites": [["La", "1a", 0, 0, 0], ["Ga", "1b", 0.5, 0.5, 0.5], ["O", "3c", 0, 0.5, 0.5]], "relaxed_in": "r²SCAN", "starting_structure": "a calculated one from the Materials Project"}, "ground_state": {"method": "r²SCAN", "program": "dft", "energy_above_hull_meV_per_atom": 40, "magnetic_order": "none"}, "notes_on_the_results": {"notes": ["There is no first-order Raman line. Weaker scattering by pairs of phonons isn't calculated.", "Its harmonic spectrum, by frozen waves, has a mode of 202i cm⁻¹ at R, so the crystal may distort at 0 K, and all of this is for the undistorted structure.", "The remaining notes are on the crystal's structure and ground state.", "The crystal lies 40 meV per atom above another structure of this formula, a measured one (COD 1526869) in space group Pnma."]}, "run_times": {"this_property": ["r²SCAN DFPT Γ-point phonons, permittivity and Born charges with their ground state (5 atoms, 256 k-points, further k-points of its own for the field's response): 15 s on 4 vCPUs (AMD EPYC)."]}}